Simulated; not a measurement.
{"formula": "Sr2Pd4InSn3", "space_group": "P-4m2", "property": "orbital make-up of the electronic states", "method": {"name": "r²SCAN, with Löwdin's projections of the states", "program": "our DFT code", "known_error": "In our tests on 61 crystals, our DFT code and VASP agreed within 0.05 eV on a centre and 1 point on a share nine times in ten, but another choice of orbitals often changes a share by 10 to 60% of itself, and typically moves a centre by 0.1 eV, or by 0.3 for an early metal's d and 0.7 for a metal's p."}, "notes": ["Our DFT code projects the states on free atoms' orbitals, made orthogonal by Löwdin's method, and our own script averages over energy, so counts and shares are approximate.", "A shell's centre is the mean energy of the middle 80% of its filled states, over all its element's atoms, and its marks are the means around their 10% and 90% points. Its count includes its share of the bonds, so a formally empty shell has one too.", "Energies are from the Fermi level, and states are counted down to −12 eV, or −17 for In 5s, In 5p, Sn 5s and Sn 5p. A shell may have gaps between its marks, so its centre is a mean and needn't be a level. Weight in a distant band can pull a mark far out, and the centre too.", "Densities of states are of both spins, and are converged to about 5%, except beside narrow peaks and in dips. Those at the Fermi level are averaged over about 0.1 eV, so beside a steep edge they take in its tail.", "The rest of the states lies in shells that aren't named, such as most elements' outer s, or in no orbital, as between the atoms. Most metals' empty p shells aren't projected on, so their neighbours' counts and shares take in part of that weight.", "The empty d shell of Sr is projected on for the shares, and not for the counts.", "The d shell of Sr is wide enough to take in part of the neighbours' states, so its weight at the Fermi level can be too high.", "These states are calculated without spin–orbit coupling, which would split In 5p and Sn 5p."], "values": {"filled_shells": {"Pd 4d": {"electrons_per_atom": 9.4, "centre_eV": -3.22, "lower_mark_eV": -4.3, "upper_mark_eV": -2.0}, "In 5s": {"electrons_per_atom": 1.3, "centre_eV": -5.6, "lower_mark_eV": -8.1, "upper_mark_eV": -1.4}, "In 5p": {"electrons_per_atom": 2.2, "centre_eV": -2.75, "lower_mark_eV": -7.1, "upper_mark_eV": -0.3}, "Sn 5s": {"electrons_per_atom": 1.5, "centre_eV": -7.55, "lower_mark_eV": -8.9, "upper_mark_eV": -2.2}, "Sn 5p": {"electrons_per_atom": 3.0, "centre_eV": -2.7, "lower_mark_eV": -4.9, "upper_mark_eV": -0.4}}, "states_at_the_fermi_level_per_eV_per_atom": 0.51, "mean_states_per_eV_per_atom_in_ranges_from_the_fermi_level": {"−1.5 to 0 eV": 0.49, "−0.3 to 0 eV": 0.53, "0 to 0.3 eV": 0.49, "0 to 1.5 eV": 0.41}, "shares_at_the_fermi_level_percent": {"Sn 5p": 36, "Sr 4d": 20, "Pd 4d": 20, "In 5p": 12, "Sn 5s": 3, "In 5s": 1, "the rest": 8}, "states_at_the_fermi_level_per_eV_per_atom_of_its_element": {"Sr 4d": 0.51, "Pd 4d": 0.25, "In 5s": 0.055, "In 5p": 0.59, "Sn 5s": 0.053, "Sn 5p": 0.62}}, "structure": {"cell": {"a": 4.644, "c": 10.786}, "sites": [["Sr", "2g", 0, 0.5, 0.2437], ["Pd", "1a", 0, 0, 0], ["Pd", "1b", 0.5, 0.5, 0], ["Pd", "2g", 0, 0.5, 0.6321], ["In", "1c", 0.5, 0.5, 0.5], ["Sn", "1d", 0, 0, 0.5], ["Sn", "2g", 0, 0.5, 0.8784]], "relaxed_in": "r²SCAN", "starting_structure": "a calculated one from the Alexandria database"}, "ground_state": {"method": "r²SCAN", "program": "our DFT code", "energy_above_hull_meV_per_atom": 0, "magnetic_order": "none"}, "notes_on_the_results": {"notes": ["Within 1.5 eV of the Fermi level the density of states, per eV and atom and averaged over about 0.1 eV, is highest (0.58) at −0.80 eV. Within 1.5 eV of the Fermi level it is lowest (0.34) at +1.10 eV."]}, "run_times": {"this_property": ["Our DFT code, r²SCAN single point with density of states, 2 runs (10 atoms, 256 k-points, 1,176-point k-mesh for the density of states): 41 to 48 s each on 16 vCPUs (AMD EPYC).", "Of these, the runs added for the analysis of the shells (methods run: r²SCAN) used 13 vCPU-minutes.", "Of these, the runs added for the analysis of the Fermi level (methods run: r²SCAN) used 11 vCPU-minutes.", "A calculation may also rest on runs that weren't added for it."]}}